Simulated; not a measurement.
{"formula": "MnSO3", "space_group": "R-3", "property": "magnetic ground state among collinear orders", "method": {"name": "r²SCAN+U (U = 1.7 eV on Mn)", "program": "dft", "known_error": "On oxides and halides with a U in our tests, it told rightly whether a magnet has a net moment or is an antiferromagnet in 158 of 184, missed measured ordered moments by 0.3 μB on average, and gave an order to 10 of 11 that really have none. Its competing phases and elements may have used one too. Put on one zero, their energies agreed within 0.13 meV per atom in nine of ten, but about one magnetic run in fifty ended in another state."}, "notes": ["The moments are spins alone, and a site's is that within a sphere whose radius is about 0.4 of its atom's shortest bond.", "In our tests on oxides of divalent Mn or Ni, the gap in r²SCAN with a U was mostly too narrow, by up to 1.8 eV."], "caution": "Some of these results are doubtful; see the notes after them.", "structure": {"cell": {"a": 12.96, "c": 8.009}, "sites": [["Mn", "18f", 0.0458, 0.2704, 0.0895], ["S", "18f", 0.0148, 0.1707, 0.6951], ["O", "18f", 0.0136, 0.7335, 0.3664], ["O", "18f", 0.0343, 0.8548, 0.1243], ["O", "18f", 0.0897, 0.8488, 0.7211]], "relaxed_in": "r²SCAN+U (U = 1.7 eV on Mn)", "starting_structure": "a measured one from the Crystallography Open Database"}, "values": {"magnetic_order": "antiferromagnetic", "kind_of_order_is_decided_in_this_method": true, "net_moment_μB_per_formula_unit": 0.0, "site_moments_μB": {"Mn": [4.26, -4.26]}, "list_of_orders": [{"order": "the ground state's order (spins opposed in all of the Mn–Mn pairs at 3.41 Å, all at 3.55 Å and 1/3 at 4.76 Å)", "energy_meV_per_magnetic_atom": -11.5}, {"order": "spins opposed in none of the Mn–Mn pairs at 3.41 Å, all at 3.55 Å and all at 4.76 Å", "energy_meV_per_magnetic_atom": -8.4}, {"order": "spins opposed in 2/3 of the Mn–Mn pairs at 3.41 Å, 2/3 at 3.55 Å and 5/9 at 4.76 Å", "energy_meV_per_magnetic_atom": -7.5}, {"order": "spins opposed in 2/3 of the Mn–Mn pairs at 3.41 Å, 2/3 at 3.55 Å and 4/9 at 4.76 Å", "energy_meV_per_magnetic_atom": -7.3}, {"order": "parallel spins", "energy_meV_per_magnetic_atom": 0}]}, "ground_state": {"method": "r²SCAN+U", "program": "dft", "energy_above_hull_meV_per_atom": 89}, "notes_on_the_results": {"notes": ["By their coarse meshes of k-points, the list's energies can be several meV off.", "Spins are opposed in all of the Mn–Mn pairs at 3.41 Å and in all at 3.55 Å. The spins form (001) layers 1.2 to 1.4 Å apart, two up and two down.", "This is the lowest state found from 13 collinear starts. The list's distances and energies, per Mn, are from rougher runs with fewer k-points, on the structure relaxed from parallel spins. With the full k-points, and relaxed only where that promised a gain, this state lies 11.5 meV per Mn below parallel spins. Relaxing this order promised next to no gain, so its structure is the one to which the parallel start relaxed. The list leaves out further states, from −6.7 up."]}}